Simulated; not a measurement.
{"formula": "Li3Mg2WO6", "space_group": "C2/m", "property": "orbital make-up of the electronic states", "method": {"name": "r²SCAN+U (U = 3 eV on W), with Löwdin's projections of the states", "program": "our DFT code", "known_error": "In our tests on eleven compounds of Cr to Ni, VASP's U, which acts on other orbitals than our DFT code's, gave the d states 1 to 9 points more of the valence edge, in one made the lowest empty state another band's, and moved the d states' centre up by up to 0.4 eV and the anion's p down by up to 0.6 in the five where those were compared, while another choice of orbitals often changes a share by 10 to 60% of itself."}, "notes": ["Our DFT code projects the states on free atoms' orbitals, made orthogonal by Löwdin's method, and our own script averages over energy, so counts and shares are approximate.", "A shell's centre is the mean energy of the middle 80% of its filled states, over all its element's atoms, and its marks are the means around their 10% and 90% points. Its count includes its share of the bonds, so a formally empty shell has one too.", "What a shell has below the lowest energy that is counted, as in the 2s bands of N, O and F, is left out, so its count can be short.", "Energies are from the valence-band top, and states are counted down to −12 eV. A shell may have gaps between its marks, so its centre is a mean and needn't be a level. Weight in a distant band can pull a mark far out, and the centre too.", "The U lowers the filled states of the shell that it acts on and raises the empty ones, so these figures depend on its size.", "The shares of the highest filled and the lowest empty state are means over any states that are degenerate with them. Those within 0.3 eV can differ, since a flatter band nearby can outweigh that state.", "The rest of the states lies in shells that aren't named, such as most elements' outer s, or in no orbital, as between the atoms. Most metals' empty p shells aren't projected on, so their neighbours' counts and shares take in part of that weight.", "These states are calculated without spin–orbit coupling, which would split W 5d.", "The remaining notes are on the crystal's structure and ground state.", "The gap in r²SCAN+U may be too narrow, but a U on Mo or W can also open a gap in a crystal that is really a metal.", "The magnetic orders were compared without spin–orbit coupling, which is strong on W, and can change which is lowest.", "r²SCAN+U can choose the wrong magnetic order, or give one to a crystal that really has none.", "A U can give moments to a compound with one d electron that really has none, as it does the metal SrVO₃, and VO₂, whose ions really pair."], "caution": "The crystal's structure or ground state is in some doubt; see the notes after the results.", "structure": {"cell": {"a": 5.134, "b": 9.052, "c": 5.092, "beta": 108.87}, "sites": [["Li", "2a", 0, 0, 0], ["Li", "4g", 0, 0.3185, 0], ["Mg", "4h", 0, 0.1702, 0.5], ["W", "2d", 0, 0.5, 0.5], ["O", "4i", 0.2586, 0, 0.7194], ["O", "8j", 0.2372, 0.338, 0.7338]], "relaxed_in": "r²SCAN+U (U = 3 eV on W)", "starting_structure": "a calculated one from the Alexandria database"}, "values": {"filled_shells": {"W 5d": {"electrons_per_atom": 3.3, "centre_eV": -5.34, "lower_mark_eV": -6.9, "upper_mark_eV": -0.4}, "O 2p": {"electrons_per_atom": 5.2, "centre_eV": -4.12, "lower_mark_eV": -6.3, "upper_mark_eV": -2.6}}, "shares_within_0.3_eV_of_the_valence_band_top_percent": {"W 5d": 52, "O 2p": 43, "the rest": 5}, "shares_within_0.3_eV_of_the_conduction_band_bottom_percent": {"W 5d": 69, "O 2p": 24, "the rest": 6}, "shares_of_the_highest_filled_state_percent": {"W 5d": 51, "O 2p": 44, "the rest": 5}, "shares_of_the_lowest_empty_state_percent": {"W 5d": 70, "O 2p": 22, "the rest": 8}}, "ground_state": {"method": "r²SCAN+U", "program": "our DFT code", "energy_above_hull_meV_per_atom": 48, "magnetic_order": "antiferromagnetic"}, "notes_on_the_results": {"notes": ["The remaining notes are on the crystal's structure and ground state.", "The lowest calculated mixture of competing phases rests on the fitted energy of W, with which that metal's compounds are usually off by 0.1 eV for each of its atoms, and seldom by over 0.3. Alloys and other metal-rich compounds of W are left out in r²SCAN+U, and one of them might lower the mixture.", "The electrons with a U may settle in several states, and this is the lowest that a search found in this cell."]}, "run_times": {"this_property": ["Our DFT code, r²SCAN+U single point with density of states (24 atoms, 108 k-points, 1,014-point k-mesh for the density of states, spin-polarised): 57 s on 16 vCPUs (Intel Xeon)."]}}